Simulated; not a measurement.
{"formula": "BaZnGaF7", "space_group": "P2_1/c", "property": "large polarons", "method": {"name": "r²SCAN, by Fröhlich's model and Feynman's solution of it, from the band masses, the Born charges and the vibrations at Γ", "program": "dft", "known_error": "In our tests on six simple semiconductors and halides, the electrons' coupling lay within 20% of the value that follows from measurements in five (listed by Devreese, arXiv:cond-mat/0004497) and was half of it in CuCl (whose measured phonon we took from memory), and holes, edges of d or f bands and compounds of Pb, Bi or Po weren't tested."}, "notes": ["Masses are in electron masses, at the polar phonons' energy from each band edge, and α is the Fröhlich coupling. The model leaves out short-range forces, which can trap a carrier whatever its α.", "Here k is in the reciprocal vectors of the cell that is given.", "The remaining notes are on the crystal's structure and ground state.", "The gap of a halide in r²SCAN is typically 25 to 35% too narrow, by our tests."], "values": {"electron_frohlich_coupling": 4.28, "electron_polaron_binding_meV": 186, "electron_polaron_mass_m_e": 1.5, "hole_frohlich_coupling": 29.4, "hole_polaron_binding_meV": null, "hole_polaron_mass_m_e": null, "mean_longitudinal_polar_phonon_meV": 41}, "structure": {"cell": {"a": 5.381, "b": 10.792, "c": 9.053, "beta": 94.91}, "sites": [["Ba", "4e", 0.2221, 0.1682, 0.0406], ["Zn", "4e", 0.1825, 0.5631, 0.1145], ["Ga", "4e", 0.31, 0.6204, 0.7388], ["F", "4e", 0.0152, 0.5209, 0.7254], ["F", "4e", 0.1106, 0.7329, 0.2096], ["F", "4e", 0.1509, 0.095, 0.5018], ["F", "4e", 0.2886, 0.5919, 0.5304], ["F", "4e", 0.3327, 0.6511, 0.9431], ["F", "4e", 0.4007, 0.2112, 0.7798], ["F", "4e", 0.4997, 0.5294, 0.2376]], "relaxed_in": "r²SCAN", "starting_structure": "a measured one from the Crystallography Open Database"}, "ground_state": {"method": "r²SCAN", "program": "dft", "energy_above_hull_meV_per_atom": 0, "magnetic_order": "none"}, "notes_on_the_results": {"notes": ["ε∞ is 2.37 and ε₀ is 9.07, and 1/ε∞ − 1/ε₀, as a mean over directions, is 0.312. The longitudinal polar modes that screen most lie between 17 and 70 meV. One mean stands for them only roughly.", "Electrons, at Γ: the conductivity mass is 0.52, and α uses ⟨√m⟩² = 0.52. Summed over the polar modes, α is 4.28, and with a mean phonon of 41 meV the length √(ħ/2mω) is 13.3 Å. The polaron is bound by 186 meV, and its mass is 1.5.", "Holes, at the zone-boundary point k = (0, 0.5, 0.5): the conductivity mass is 20, and α uses ⟨√m⟩² = 25, over 2 bands. Summed over the polar modes, α is 29.44, and with a mean phonon of 41 meV the length √(ħ/2mω) is 1.9 Å. The polaron is bound by 3890 meV, and its mass is 450000. With the band's anisotropy, the coupling is taken to add to the polaron's mass as α = 32.92 would in a round band. The bands' mixing, which is left out, would make the polaron heavier. By direction and band, the masses run from about 7.6 to 95 or more, so one mass stands for them only roughly. The polaron's binding and mass count as no value, since so strongly coupled a carrier may well trap itself and hop, which a large polaron's model doesn't describe."]}, "run_times": {"this_property": ["r²SCAN DFPT Γ-point phonons, permittivity and Born charges with their ground state (40 atoms, 24 k-points, further k-points of its own for the field's response): 2.0 min on 16 vCPUs (AMD EPYC).", "r²SCAN single point with band energies, 2 runs (40 atoms, 24 k-points, bands at 105 k-points): 37 to 42 s each on 16 vCPUs (AMD EPYC).", "Together these used 53 vCPU-minutes."]}}